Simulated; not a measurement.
{"formula": "Zr8Co2Pd", "space_group": "C2/m", "property": "relaxed structure and formation energy", "method": {"name": "r²SCAN", "program": "dft", "known_error": "On alloys and other crystals with few anions or none in our tests, it missed measured formation enthalpies by 0.05 eV per atom and volumes by 1.5% on average. Its competing phases and elements may have used any of our builds. Put on one zero, their energies agreed within 0.13 meV per atom in nine of ten, but about one magnetic run in fifty ended in another state."}, "notes": ["A learned potential took the relaxation's first steps, and DFT finished it. No distortion of lower symmetry was looked for, except any that an order of spins or orbitals brings, so the crystal may be unstable against one.", "The hull is built from a list of measured and predicted phases of these elements, in the same method. Most of those were relaxed by a learned potential and then loosely by DFT, which in a few left the potential's cell as it was.", "In our tests the cohesive energies of 22 transition metals missed by 0.4 eV per atom on average, and a compound carries its elements' errors in proportion.", "The states at the Fermi level are averaged over about 0.1 eV.", "A label such as Zr1 counts that element's sites, in the structure's order.", "The formation energy is relative to ω-Zr (lower in r²SCAN than its usual form), ferromagnetic fcc Co (lower in r²SCAN than its usual form) and fcc Pd (ferromagnetic in r²SCAN, unlike the real metal; the moments lower that metal by about 10 meV per Pd atom).", "Our list of phases has no other structure of this formula, so none was compared.", "r²SCAN puts the magnetic metals Cr, Fe and Co too low in energy beside many of their compounds, so one that has been made can seem unstable, most of all where that element is among its competing phases. In our tests, the formation energies of CoSb, Co₂P, Zr₂Co, HfCo₂, FeGe, FeSi and Cr₃Si lay about 0.1 to 0.2 eV per atom above measured ones, but those of Pt's alloys with Cr or Fe (CrPt₃, FePt, FePt₃ and Fe₃Pt) lay about as far below."], "structure": {"cell": {"a": 16.806, "b": 4.626, "c": 6.067, "beta": 110.68}, "sites": [["Zr", "4i", 0.0936, 0, 0.4816], ["Zr", "4i", 0.1788, 0, 0.012], ["Zr", "4i", 0.2999, 0, 0.6525], ["Zr", "4i", 0.4675, 0, 0.2284], ["Co", "4i", 0.3313, 0, 0.264], ["Pd", "2a", 0, 0, 0]], "relaxed_in": "r²SCAN", "before_relaxation": {"source": "a calculated one from the Alexandria database", "space_group": "C2/m", "cell": {"a": 16.822, "b": 4.648, "c": 6.088, "beta": 110.28}, "sites": [["Zr", "4i", 0.0937, 0, 0.4828], ["Zr", "4i", 0.1781, 0, 0.012], ["Zr", "4i", 0.2987, 0, 0.6527], ["Zr", "4i", 0.4694, 0, 0.2303], ["Co", "4i", 0.331, 0, 0.2631], ["Pd", "2a", 0, 0, 0]]}}, "values": {"formation_energy_eV_per_atom": -0.165, "energy_above_hull_meV_per_atom": 84, "cohesive_energy_eV_per_atom": 5.54, "band_gap_eV": 0.0, "states_at_fermi_level_per_eV_per_atom": 0.82, "unenhanced_sommerfeld_coefficient_mJ_per_K2_per_mol_of_atoms": 1.93, "density_g_per_cm3": 7.18, "volume_Å3_per_atom": 20.06, "magnetic_order": "none", "dimensions_of_bonding": 3, "is_polar": false, "nearest_neighbours_Å": {"Zr–Co": 2.37, "Zr–Pd": 2.79}, "neighbours": {"Zr1": "1 Pd at 2.79 Å, 2 Co at 2.82 Å and 10 Zr at 3.03 to 3.61 Å", "Zr2": "3 Co (1 at 2.48 and 2 at 2.83 Å), 1 Pd at 2.98 Å and 10 Zr at 3.02 to 3.70 Å", "Zr3": "1 Co at 2.59 Å and 11 Zr at 3.02 to 3.72 Å [3 more Co at 3.36 to 3.56 Å]", "Zr4": "1 Co at 2.37 Å, 2 Pd at 2.85 Å and 10 Zr at 3.08 to 3.72 Å [1 more Co at 3.68 Å]", "Co": "7 Zr at 2.37 to 2.83 Å", "Pd": "8 Zr (2 at 2.79, 4 at 2.85 and 2 at 2.98 Å) [cube]"}, "lowest_mixture_of_other_formulas": [{"formula": "ZrCo", "space_group": "Pm-3m", "share_of_atoms": 0.364, "formation_energy_eV_per_atom": -0.318, "structure_is_from": "the Materials Project"}, {"formula": "Zr", "share_of_atoms": 0.364}, {"formula": "Zr2Pd", "space_group": "I4/mmm", "share_of_atoms": 0.273, "formation_energy_eV_per_atom": -0.49, "structure_is_from": "the Materials Project"}], "energy_above_that_mixture_meV_per_atom": 84}, "notes_on_the_results": {"notes": ["No lower state came from starting with parallel or opposed spins."]}, "run_times": {"relaxation_and_ground_state": ["The learned potential PET-OMat, first guess at the structure, which DFT may not use (11 atoms): 8 s on 4 vCPUs (Intel Xeon).", "r²SCAN single point, 4 runs (11 atoms): from 13 s (240 k-points, light settings) to 23 s (200 k-points, light settings) on 4 vCPUs, summing to 68 s.", "r²SCAN single point, 18 runs: from 13 s (11 atoms, 200 k-points, spin-polarised, light settings) to 63 s (22 atoms, 120 k-points, spin-polarised, light settings) on 16 vCPUs, summing to 7.0 min.", "r²SCAN relaxation (11 atoms, 200 k-points, 9 steps): 28 s on 16 vCPUs (AMD EPYC).", "r²SCAN single point with band energies (11 atoms, 200 k-points, bands at 338 k-points): 17 s on 16 vCPUs (AMD EPYC).", "Together these used 2.1 vCPU-hours."]}}